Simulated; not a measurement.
{"formula": "C6H2CdN2O4", "space_group": "P2_1/c", "property": "spin–orbit splittings at the band edges", "method": {"name": "r²SCAN with spin–orbit coupling", "program": "dft", "known_error": "In our tests on 11 semiconductors with no atom heavier than tellurium, r²SCAN's split-off energies were typically 5% under the measured ones (in Carrier and Wei, arXiv:cond-mat/0403409), while its gaps are usually too narrow, and its spin splittings have had only one test against measurement (Sakano et al., arXiv:1205.3005)."}, "notes": ["The bands, and so the gap, were made self-consistent with spin–orbit coupling, with no atom moved.", "The crystal has an inversion, which with time reversal keeps every level twofold, so no band's spins are split.", "Coordinates of k are in the reciprocal axes of the conventional cell.", "The remaining notes are on the crystal's structure and ground state.", "Another structure of this formula may hold other molecules, as an isomer does, and then isn't a form of the same compound.", "The gap in r²SCAN+rVV10 is typically 20 to 30% too narrow, by our tests."], "values": {"r²SCAN_gap_without_the_coupling_eV": 3.07, "r²SCAN_gap_with_the_coupling_eV": 3.06, "valence_top_at": "near k = (0.5, 0.17, 0)", "conduction_bottom_at": "near k = (0, 0.42, 0)", "valence_spin_splitting_meV": 0, "valence_spin_splitting_coefficient_α_eV_Å": 0, "conduction_spin_splitting_meV": 0, "conduction_spin_splitting_coefficient_α_eV_Å": 0}, "structure": {"cell": {"a": 10.48, "b": 7.744, "c": 8.597, "beta": 113.17}, "sites": [["Cd", "4e", 0.1423, 0.1386, 0.4664], ["C", "4e", 0.0857, 0.7405, 0.4016], ["C", "4e", 0.221, 0.7342, 0.8813], ["C", "4e", 0.2592, 0.0559, 0.8642], ["C", "4e", 0.2956, 0.63, 0.3507], ["C", "4e", 0.3692, 0.5414, 0.8377], ["C", "4e", 0.4402, 0.6777, 0.8028], ["O", "4e", 0.0052, 0.6262, 0.317], ["O", "4e", 0.0637, 0.6539, 1.0012], ["O", "4e", 0.2338, 0.097, 0.9903], ["O", "4e", 0.2609, 0.1592, 0.7523], ["N", "4e", 0.262, 0.5708, 0.8802], ["N", "4e", 0.4051, 0.6585, 0.3116], ["H", "4e", 0.3965, 0.0918, 0.329], ["H", "4e", 0.4723, 0.1521, 0.7316]], "relaxed_in": "r²SCAN+rVV10", "starting_structure": "a measured one from the Crystallography Open Database"}, "ground_state": {"method": "r²SCAN+rVV10", "program": "dft", "energy_above_hull_meV_per_atom": 225, "magnetic_order": "none"}, "notes_on_the_results": {"notes": ["Without the coupling, neither edge is a threefold level that lies clear of the other bands, so no split-off energy is given.", "The remaining notes are on the crystal's structure and ground state.", "Its volume ends 5% smaller than in the measured structure from which it began. The calculation leaves out thermal and zero-point expansion.", "Another structure of this formula, a measured one (COD 2016929) in space group P2_1/c too but with its atoms arranged differently, lies 23 meV per atom below the crystal."]}, "run_times": {"this_property": ["r²SCAN single point, 2 runs (60 atoms): 10 s (16 k-points) and 26 s (72 k-points) on 16 vCPUs.", "r²SCAN single point with band energies, 3 runs (60 atoms, 16 k-points): from 11 s (bands at 34 k-points) to 16 s (bands at 57 k-points) on 16 vCPUs (AMD EPYC), summing to 38 s.", "r²SCAN+SOC single point with band energies (60 atoms, 16 k-points, with a search for the band edges over many further k-points): 30 s on 16 vCPUs (AMD EPYC).", "Together these used 28 vCPU-minutes."]}}